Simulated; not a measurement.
{"formula": "YbB4O7", "space_group": "Pmn2_1", "property": "refractive index and optical absorption", "method": {"name": "r²SCAN with spin–orbit coupling, by independent particles, with the shift that would give HSE06's gap without the coupling, and without excitons, local fields or phonons", "program": "dft", "known_error": "We have no test on compounds of ytterbium, and in our tests on 54 other crystals with direct gaps over 1.2 eV, it missed the refractive index measured below the gap by 3% on average."}, "notes": ["Each transition is smeared by 0.1 eV, which limits how well an onset is placed.", "HSE06 puts ytterbium's filled 4f levels too high, so a gap that starts from them is too narrow, and far too narrow with the coupling.", "The remaining notes are on the crystal's structure and ground state.", "r²SCAN binds trivalent Yb too weakly, by about 0.6 eV for each Yb atom beyond its usual error, and divalent YbCl₂ by 0.4, in our tests against measurement.", "r²SCAN puts ytterbium's filled 4f states too high, so the real gap may be much wider than r²SCAN's.", "With spin–orbit coupling a gap in r²SCAN is usually too narrow, so it needn't be nearer the real one than the gap without."], "caution": "Some of these results are doubtful; see the notes after them.", "values": {"refractive_index_at_long_wavelengths": 1.73, "electronic_permittivity": 3.01, "refractive_index_at_589_nm": 1.75, "birefringence_at_long_wavelengths": 0.006, "birefringence_at_589_nm": 0.007, "abbe_number": 67, "onset_of_direct_absorption_at_1_per_μm_eV": 4.76, "onset_above_band_gap_eV": 0.42, "onset_of_direct_absorption_at_10_per_μm_eV": 5.85, "direct_absorption_at_589_nm_per_μm": 0, "efficiency_of_an_ideal_solar_cell_0.5_μm_thick_by_direct_absorption_percent": 0.0}, "structure": {"cell": {"a": 10.601, "b": 4.377, "c": 4.199}, "sites": [["Yb", "2a", 0, 0.2024, 0], ["B", "4b", 0.1207, 0.6734, 0.4838], ["B", "4b", 0.2492, 0.822, 0.0067], ["O", "2a", 0, 0.782, 0.5935], ["O", "4b", 0.1339, 0.723, 0.1438], ["O", "4b", 0.1384, 0.353, 0.56], ["O", "4b", 0.2248, 0.8636, 0.6478]], "relaxed_in": "r²SCAN", "starting_structure": "a calculated one from the Alexandria database"}, "ground_state": {"method": "r²SCAN", "program": "dft", "energy_above_hull_meV_per_atom": 0, "magnetic_order": "none"}, "notes_on_the_results": {"notes": ["The shift to HSE06's gap, of 2.66 eV, is probably set by d or f levels. It would then be false for the other transitions, and this spectrum far from the real one.", "Every transition is moved up by 2.66 eV, which without the coupling would make the least direct gap 4.95 eV, as in HSE06. The coupling narrows r²SCAN's least direct gap by 0.60 eV, to 1.69 eV, which the shift makes 4.35 eV. It narrows r²SCAN's band gap by 0.60 eV, and the same change turns the 4.94 eV in HSE06 into 4.34 eV.", "Direct absorption that is under 1 per μm, but can still matter in a thick piece, begins at the least direct gap of 4.35 eV.", "The polarisations' onsets lie close together: their spread, from where one reaches 1 per μm to where all do, is 0.03 eV.", "Up to 11 eV, the mean ε₂, smoothed by 0.1 eV, has peaks of 0.59 at 5.3 eV and 1.1 at 6.7 eV.", "Without the coupling, by the same functional and shift, absorption would reach 1 per μm at 5.28 eV, which is 0.34 eV above its band gap of 4.94 eV; the index at 589 nm would be 1.74; the Abbe number would be 73.1; a film's efficiency would be 0.0%.", "The shift exceeds the unshifted direct gap with the coupling, so the strength of the absorption near the edge is uncertain. r²SCAN misplaces the f levels of Yb, so the transitions from or to them are unreliable."]}, "run_times": {"this_property": ["r²SCAN single point (24 atoms, 60 k-points): 21 s on 4 vCPUs (Intel Xeon).", "HSE06 single point with band energies (24 atoms, 64 k-points, bands at 1 k-point): 61 s on 16 vCPUs (AMD EPYC).", "r²SCAN+SOC single point with band energies (24 atoms, 60 k-points, with a search for the band edges over many further k-points): 31 s on 16 vCPUs (Intel Xeon).", "r²SCAN+SOC single point with independent-particle optics (24 atoms, 144 k-points, 3,888-point k-mesh for the optics, 126 empty bands): 91 min on 32 vCPUs (Intel Xeon).", "r²SCAN single point with independent-particle optics (24 atoms, 144 k-points, 3,888-point k-mesh for the optics, 141 bands): 4.0 min on 16 vCPUs (Intel Xeon).", "r²SCAN single point with independent-particle optics (24 atoms, 80 k-points, 40-point k-mesh for the optics, 141 bands, k·p interpolation between the k-points): 63 s on 4 vCPUs (Intel Xeon).", "Together these used 50 vCPU-hours."]}}